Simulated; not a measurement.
{"formula": "Ca2Au4Zn3Sn", "space_group": "P-4m2", "property": "Bader charges", "method": {"name": "r²SCAN, with Bader's analysis of the density", "program": "our DFT code", "known_error": "In our tests on over 100 crystals, our DFT code's and VASP's mean charges of an element differed by 0.01 e in the median, and by about 0.3 e at most, in perchlorates, where our DFT code's match a calculation with all the electrons."}, "notes": ["Sites are numbered by element in the order of the structure's list, and are given only where an element's atoms differ by 0.05 e or more.", "A Bader charge is not an oxidation state: in a salt it's usually smaller, and in an alloy it also counts how the atoms share the space.", "Our own script averages the atoms' charges, and gives any maximum of the density on a bond between two like atoms of a non-metal or metalloid to those atoms.", "Electrons between the atoms, as in an electride, count as an atom's unless the density has a maximum there.", "The values leave out spin–orbit coupling."], "values": {"mean_charges_e": {"Ca": 1.48, "Au": -1.03, "Zn": 0.29, "Sn": 0.31}, "charges_of_unlike_sites_e": {"Au1": -0.78, "Au2": -0.78, "Au3": -1.29}, "mean_basin_volumes_Å3": {"Ca": 14.8, "Au": 27.5, "Zn": 15.6, "Sn": 23.0}}, "structure": {"cell": {"a": 4.359, "c": 11.009}, "sites": [["Ca", "2g", 0, 0.5, 0.2425], ["Au", "1a", 0, 0, 0], ["Au", "1b", 0.5, 0.5, 0], ["Au", "2g", 0, 0.5, 0.6492], ["Zn", "1c", 0.5, 0.5, 0.5], ["Zn", "2g", 0, 0.5, 0.8746], ["Sn", "1d", 0, 0, 0.5]], "relaxed_in": "r²SCAN", "starting_structure": "a calculated one from the Alexandria database"}, "ground_state": {"method": "r²SCAN", "program": "our DFT code", "energy_above_hull_meV_per_atom": 49, "magnetic_order": "none"}, "run_times": {"this_property": ["Our DFT code, r²SCAN single point with Bader charges (10 atoms, 432 k-points): 44 s on 4 vCPUs (AMD EPYC)."]}}